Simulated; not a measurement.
{"formula": "Tl2UO4", "space_group": "I4/mmm", "property": "spin–orbit splittings at the band edges", "method": {"name": "r²SCAN with spin–orbit coupling", "program": "dft", "known_error": "In our tests on 11 semiconductors with no atom heavier than tellurium, r²SCAN's split-off energies were typically 5% under the measured ones (in Carrier and Wei, arXiv:cond-mat/0403409), while its gaps are usually too narrow, and its spin splittings have had only one test against measurement (Sakano et al., arXiv:1205.3005)."}, "notes": ["The bands, and so the gap, were made self-consistent with spin–orbit coupling, with no atom moved.", "The crystal has an inversion, which with time reversal keeps every level twofold, so no band's spins are split.", "Coordinates of k are in the reciprocal axes of the conventional cell.", "The remaining notes are on the crystal's structure and ground state.", "Where empty 5f levels set the gap, that in r²SCAN can be far narrower than a hybrid functional's, and we haven't tested it against measurement.", "With spin–orbit coupling a gap in r²SCAN is usually too narrow, so it needn't be nearer the real one than the gap without."], "structure": {"cell": {"a": 4.354, "c": 13.865}, "sites": [["Tl", "4e", 0, 0, 0.3463], ["U", "2a", 0, 0, 0], ["O", "4c", 0, 0.5, 0], ["O", "4e", 0, 0, 0.1386]], "relaxed_in": "r²SCAN", "starting_structure": "a calculated one from the Materials Project"}, "values": {"r²SCAN_gap_without_the_coupling_eV": 1.67, "r²SCAN_gap_with_the_coupling_eV": 1.28, "valence_top_at": "Γ", "conduction_bottom_at": "zone-boundary point k = (0.5, 0.5, 0)", "valence_spin_splitting_meV": 0, "valence_spin_splitting_coefficient_α_eV_Å": 0, "conduction_spin_splitting_meV": 0, "conduction_spin_splitting_coefficient_α_eV_Å": 0}, "ground_state": {"method": "r²SCAN", "program": "dft", "energy_above_hull_meV_per_atom": 13, "magnetic_order": "none"}, "notes_on_the_results": {"notes": ["Without the coupling, the valence edge at Γ has three levels within 936 meV. With it, the second pair of levels there lies 625 meV lower than the first, and the third 1.77 eV lower. The closest fit to one threefold level has a split-off energy of 1.30 eV. That doesn't count as a value, since levels so far apart may be unrelated, and fit by chance.", "Without the coupling, the conduction edge isn't a threefold level that lies clear of the other bands, so it gets no split-off energy.", "The remaining notes are on the crystal's structure and ground state.", "The crystal lies 13 meV per atom above another structure of this formula, one from our own calculations in space group Cmce."]}, "run_times": {"this_property": ["r²SCAN+SOC single point with band energies (7 atoms, 64 k-points, with a search for the band edges over many further k-points): 7 s on 16 vCPUs (Intel Xeon)."]}}